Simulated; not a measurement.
{"formula": "KNi(SeO4)2", "space_group": "P-1", "property": "magnetic ordering temperature, exchange couplings and magnons", "method": {"name": "r²SCAN+U (U = 2.4 eV on Ni) fit to collinear orders' energies, with a classical Monte Carlo", "program": "The DFT code and UppASD 6.0.2", "known_error": "On oxides and fluorides with a U it was mostly too low, and came within a quarter of the measured ordering temperature for 7 of 9 in our first test but only 1 of 11 in a second, where it gave 0.1 to 2 times the measured one, and it was far too high for a ferromagnetic iodide."}, "notes": ["The couplings are from the energies of collinear orders, with the relaxed crystal held. 14 runs were made, in cells of up to 24 atoms. The k-meshes have 54 to 60 points.", "They are fitted to E = −Σ J e·e over pairs of unit vectors, so a positive J favours parallel spins. There are 7 couplings, out to 9.4 Å, which take in those of longer bonds. The fit has no separate term for 3 bonds within that reach, the shortest at 8.06 Å, so their couplings are either missing or taken in by others. They have as many terms as there are energies, so nothing tests the fit.", "The Curie–Weiss temperature is much rougher than an ordering temperature, and can have the wrong sign where couplings compete.", "A coupling's neighbours are the number of such pairs that an atom of its first site has, on average.", "With the same couplings, quantum spins S would have mean-field and Curie–Weiss temperatures (S + 1)/S times as large as these classical ones.", "With a U the couplings and magnons may still be too strong. Classical spins order too low, which can hide that in the temperature.", "The remaining notes are on the crystal's structure and ground state.", "In our tests on oxides, the gap in r²SCAN with a U missed measured ones by 0.5 eV on average, and was about as often too wide as too narrow.", "r²SCAN+U can choose the wrong magnetic order, or give one to a crystal that really has none."], "caution": "Some of these results are doubtful; see the notes after them.", "structure": {"cell": {"a": 4.768, "b": 4.934, "c": 7.917, "alpha": 83.06, "beta": 85.69, "gamma": 67.72}, "sites": [["K", "1a", 0, 0, 0], ["Ni", "1b", 0, 0, 0.5], ["Se", "2i", 0.3811, 0.374, 0.3052], ["O", "2i", 0.237, 0.7842, 0.6878], ["O", "2i", 0.2328, 0.2386, 0.4754], ["O", "2i", 0.2855, 0.7269, 0.3225], ["O", "2i", 0.3014, 0.3227, 0.1198]], "relaxed_in": "r²SCAN+U (U = 2.4 eV on Ni)", "starting_structure": "a calculated one from the Open Quantum Materials Database"}, "values": {"neel_temperature_K": 7.1, "mean_field_temperature_K": 17, "curie_weiss_temperature_K": 4.5, "model_keeps_the_order": true, "magnon_bandwidth_meV": 14, "fastest_magnon_speed_km_per_s": 3.7, "mean_spins_with_what_they_induce_μB": {"Ni": 1.0}, "chief_couplings": [{"pair": "Ni–Ni", "distance_Å": 4.77, "neighbours": 2, "spins": "opposed", "J_meV": -0.65}, {"pair": "Ni–Ni", "distance_Å": 4.93, "neighbours": 2, "spins": "opposed", "J_meV": -0.14}, {"pair": "Ni–Ni", "distance_Å": 5.41, "neighbours": 2, "spins": "parallel", "J_meV": 1.37}, {"pair": "Ni–Ni", "distance_Å": 7.92, "neighbours": 2, "spins": "parallel", "J_meV": 0.0}, {"pair": "Ni–Ni", "distance_Å": 8.81, "neighbours": 2, "spins": "opposed", "J_meV": 0.0}, {"pair": "Ni–Ni", "distance_Å": 8.93, "neighbours": 2, "spins": "opposed", "J_meV": 0.0}, {"pair": "Ni–Ni", "distance_Å": 9.39, "neighbours": 2, "spins": "parallel", "J_meV": -0.01}]}, "ground_state": {"method": "r²SCAN+U", "program": "dft", "energy_above_hull_meV_per_atom": 62, "magnetic_order": "antiferromagnetic"}, "notes_on_the_results": {"notes": ["All of one atom's couplings add up to: Ni +4.31 meV. In such a sum each counts as positive where it favours this order. In the model, parallel spins lie 1.6 meV per spin above this order, with the structure held.", "This order isn't quite stable in the model, but cooling it in UppASD finds nothing that is lower by a thousandth of its energy.", "In one direction its order has next to no stiffness, since its layers or chains are hardly coupled or since couplings cancel, and a lone layer or chain of such spins never quite orders. So the Monte Carlo's figure is only an estimate: the temperature at which the order spreads across the finite sample that was simulated, or across one of its layers. Whether and where the real crystal orders would depend on its anisotropy and on quantum fluctuations, which are left out.", "The magnons are from linear spin-wave theory without anisotropy. The long waves' speed in the slowest direction couldn't be settled."]}, "run_times": {"this_property": ["r²SCAN+U single point, 14 runs (24 atoms, spin-polarised): from 9 s to 27 s (both of those: 60 k-points) on 16 vCPUs, summing to 3.8 min.", "UppASD, classical Heisenberg Monte Carlo temperature scan with the model's ground state and spin waves (2 spins and 14 couplings per cell, supercells of some thousands of spins): 29 s on 16 vCPUs (Intel Xeon).", "Together these used 69 vCPU-minutes."]}}